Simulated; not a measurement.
{"formula": "In6Ga3Sn", "space_group": "R32", "property": "plasma frequency and Fermi velocity", "method": {"name": "r²SCAN", "program": "Our DFT code and BoltzTraP2 26.3.1", "known_error": "In our tests on 28 metals, its plasma frequencies missed the measured ones by 13% in the median and were mostly too high, most of all in the magnets Fe and FeSn, at 1.7 and 2.6 times the measured."}, "notes": ["BoltzTraP2 interpolated the bands from 1794 irreducible k-points. The sums over the Fermi surface are at 300 K, without spin–orbit coupling. The plasma frequency is Drude's, unscreened. All electrons are taken to have one mean free path λ, which isn't calculated. Correlations that make electrons heavier are left out.", "The remaining notes are on the crystal's structure and ground state.", "r²SCAN puts grey tin, the reference for Sn, about 0.1 eV per atom too far below white tin, the metal (against the real difference in Mehl et al., arXiv:2010.07168). So a metal's formation energy can be about 0.1 eV too high for each Sn atom, as our fit to measured intermetallics also finds, with a wide scatter. That changes its energy above the hull only where elemental Sn is a competing phase."], "caution": "The crystal's structure or ground state is in some doubt; see the notes after the results.", "values": {"plasma_frequency_eV": 6.54, "rms_fermi_velocity_1e5_m_per_s": 10.2, "resistivity_times_mean_free_path_1e-16_ohm_m2": 12.5, "lowest_plasma_frequency_eV": 5.69, "highest_plasma_frequency_eV": 6.92, "resistivity_times_mean_free_path_along_best_axis_1e-16_ohm_m2": 11.5, "resistivity_times_mean_free_path_along_worst_axis_1e-16_ohm_m2": 15.4}, "structure": {"cell": {"a": 8.245, "c": 12.692}, "sites": [["In", "9d", 0.656, 0, 0], ["In", "9e", 0.3665, 0, 0.5], ["Ga", "3a", 0, 0, 0], ["Ga", "6c", 0, 0, 0.2546], ["Sn", "3b", 0, 0, 0.5]], "relaxed_in": "r²SCAN", "starting_structure": "a calculated one from the Alexandria database"}, "ground_state": {"method": "r²SCAN", "program": "our DFT code", "energy_above_hull_meV_per_atom": 83, "magnetic_order": "none"}, "repeats": [{"of": "a sum over the Fermi surface", "report": ["Fermi surface at 300 K, on the structure that our DFT code relaxed, by BoltzTraP2 on VASP's bands in r²SCAN without spin–orbit coupling.", "The plasma frequency is 6.92 eV in the ab plane and 5.69 along c, with a root mean square of 6.53. The root-mean-square velocity is 10.2 × 10⁵ m/s. On its own k-mesh and at 300 K, this sum has 0.39 states per eV and atom at the Fermi level.", "With one mean free path for all electrons, the resistivity times that path is 11.5 × 10⁻¹⁶ Ω m² in the ab plane and 15.4 along c, with a harmonic mean of 12.5.", "Each run chooses its own uniform k-mesh, which here has 19,008 points, so part of any difference from another run may be the mesh's."], "run_times": {"this_calculation": ["BoltzTraP2, band interpolation and Boltzmann transport, 5 runs (10 atoms, 6 bands): from 9 s (50 irreducible k-points) to 35 s (1,794 irreducible k-points) on 4 vCPUs, summing to 87 s."]}}], "notes_on_the_results": {"notes": ["The plasma frequency is 6.92 eV in the ab plane and 5.69 along c, with a root mean square of 6.54. On their own k-mesh, these sums have 0.39 states per eV and atom at the Fermi level.", "The resistivity times λ is 11.5 × 10⁻¹⁶ Ω m² in the ab plane and 15.4 along c, with a harmonic mean of 12.5.", "The remaining notes are on the crystal's structure and ground state.", "The crystal's relaxation moved far from the starting structure."]}, "run_times": {"this_property": ["Our DFT code, r²SCAN single point with band energies (10 atoms, 243 k-points, bands at 50 k-points): 27 s on 4 vCPUs (AMD EPYC).", "Our DFT code, r²SCAN single point with band energies, 8 runs (10 atoms, 243 k-points): from 8 s (bands at 100 k-points) to 1.7 min (bands at 1,794 k-points) on 16 vCPUs (AMD EPYC), summing to 5.1 min.", "BoltzTraP2, band interpolation and Boltzmann transport, 5 runs (10 atoms): from 8 s (6 bands, 50 irreducible k-points) to 29 s (7 bands, 1,794 irreducible k-points) on 4 vCPUs (Intel Xeon), summing to 78 s.", "Together these used 89 vCPU-minutes."]}}